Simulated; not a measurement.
{"formula": "Sr8Au2In", "space_group": "C2/m", "property": "orbital make-up of the electronic states", "method": {"name": "r²SCAN, with Löwdin's projections of the states", "program": "our DFT code", "known_error": "In our tests on 61 crystals, our DFT code and VASP agreed within 0.05 eV on a centre and 1 point on a share nine times in ten, but another choice of orbitals often changes a share by 10 to 60% of itself, and typically moves a centre by 0.1 eV, or by 0.3 for an early metal's d and 0.7 for a metal's p."}, "notes": ["Our DFT code projects the states on free atoms' orbitals, made orthogonal by Löwdin's method, and our own script averages over energy, so counts and shares are approximate.", "A shell's centre is the mean energy of the middle 80% of its filled states, over all its element's atoms, and its marks are the means around their 10% and 90% points. Its count includes its share of the bonds, so a formally empty shell has one too.", "Energies are from the Fermi level, and states are counted down to −12 eV, or −17 for In 5s and In 5p. A shell may have gaps between its marks, so its centre is a mean and needn't be a level. Weight in a distant band can pull a mark far out, and the centre too.", "Densities of states are of both spins, and are converged to about 5%, except beside narrow peaks and in dips. Those at the Fermi level are averaged over about 0.1 eV, so beside a steep edge they take in its tail.", "The rest of the states lies in shells that aren't named, such as most elements' outer s, or in no orbital, as between the atoms. Most metals' empty p shells aren't projected on, so their neighbours' counts and shares take in part of that weight.", "The empty d shell of Sr is projected on for the shares, and not for the counts.", "The d shell of Sr is wide enough to take in part of the neighbours' states, so its weight at the Fermi level can be too high.", "These states are calculated without spin–orbit coupling, which would split Au 5d and In 5p."], "values": {"filled_shells": {"Au 5d": {"electrons_per_atom": 9.9, "centre_eV": -4.67, "lower_mark_eV": -4.8, "upper_mark_eV": -4.5}, "In 5s": {"electrons_per_atom": 1.7, "centre_eV": -4.91, "lower_mark_eV": -5.3, "upper_mark_eV": -2.7}, "In 5p": {"electrons_per_atom": 3.7, "centre_eV": -0.92, "lower_mark_eV": -1.9, "upper_mark_eV": -0.2}}, "states_at_the_fermi_level_per_eV_per_atom": 0.71, "mean_states_per_eV_per_atom_in_ranges_from_the_fermi_level": {"−1.5 to 0 eV": 0.61, "−0.3 to 0 eV": 0.86, "0 to 0.3 eV": 0.61, "0 to 1.5 eV": 1.04}, "shares_at_the_fermi_level_percent": {"Sr 4d": 67, "In 5p": 13, "Au 5d": 1, "the rest": 19}, "states_at_the_fermi_level_per_eV_per_atom_of_its_element": {"Sr 4d": 0.66, "Au 5d": 0.028, "In 5s": 0.019, "In 5p": 1.0}}, "structure": {"cell": {"a": 10.078, "b": 14.575, "c": 6.121, "beta": 103.86}, "sites": [["Sr", "4g", 0, 0.243, 0], ["Sr", "4i", 0.3709, 0, 0.1966], ["Sr", "8j", 0.1925, 0.1318, 0.5867], ["Au", "4h", 0, 0.3159, 0.5], ["In", "2a", 0, 0, 0]], "relaxed_in": "r²SCAN", "starting_structure": "a calculated one from the Alexandria database"}, "ground_state": {"method": "r²SCAN", "program": "our DFT code", "energy_above_hull_meV_per_atom": 74, "magnetic_order": "none"}, "notes_on_the_results": {"notes": ["Within 1.5 eV of the Fermi level the density of states, per eV and atom and averaged over about 0.1 eV, is highest (1.33) at +1.10 eV. Within 1.5 eV of the Fermi level it is lowest (0.31) at −1.30 eV."]}, "run_times": {"this_property": ["Our DFT code, r²SCAN single point with density of states, 2 runs (11 atoms, 150 k-points, 704-point k-mesh for the density of states): 50 to 61 s each on 16 vCPUs (AMD EPYC).", "Of these, the runs added for the analysis of the shells (methods run: r²SCAN) used 13 vCPU-minutes.", "Of these, the runs added for the analysis of the Fermi level (methods run: r²SCAN) used 16 vCPU-minutes.", "A calculation may also rest on runs that weren't added for it."]}}